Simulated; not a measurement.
{"formula": "Sn5S6", "space_group": "C2/m", "property": "lattice thermal conductivity", "of": {"temperature_K": 300}, "method": {"name": "the phonons' Boltzmann equation with three-phonon, four-phonon and isotope scattering but none by electrons, and wave-like tunnelling between branches, on forces from r²SCAN+rVV10", "program": "The DFT code, phono3py 4.13 and FourPhonon 1.3, with our own scripts for the force constants", "known_error": "Our test against measurement left out runs that failed such a check."}, "notes": ["An element's sites are numbered in the order in which the structure lists them.", "The supercells' electrons are smeared by 0.2 eV, which weakens any anomaly that comes from the Fermi surface.", "Wavevectors q are in the reciprocal axes of the conventional cell.", "The values leave out spin–orbit coupling."], "caution": "Some of these results are doubtful; see the notes after them.", "values": {"conductivity_W_per_m_K": null}, "structure": {"cell": {"a": 6.912, "b": 11.819, "c": 6.898, "beta": 108.46}, "sites": [["Sn", "2a", 0, 0, 0], ["Sn", "4g", 0, 0.3348, 0], ["Sn", "4h", 0, 0.164, 0.5], ["S", "4i", 0.2309, 0, 0.7343], ["S", "8j", 0.2372, 0.1715, 0.2404]], "relaxed_in": "r²SCAN+rVV10", "starting_structure": "a calculated one from the Alexandria database"}, "ground_state": {"method": "r²SCAN+rVV10", "program": "dft", "energy_above_hull_meV_per_atom": 91, "magnetic_order": "none"}, "notes_on_the_results": {"notes": ["The conductivity isn't settled, since the fitted force constants miss the cubic forces by 29.2%, where the limit is 25%. That is a failure of the fit, which in a magnet or a metal can come of the electrons changing their state as the atoms move.", "Its phonons' widths are on average 9.5% of their frequencies, where we trust this perturbation theory only up to 8%. The solution itself came to 1.17 W/(m K), as a mean over directions. That and the figures below may be far off, and count as no values. In our tests, crystals that were too anharmonic mostly came out at 0.4 to 0.9 times their measured conductivities, but CuI at 4 times. The force constants were fitted to the forces in 128 randomly displaced supercells, without the long-range forces of Born charges, which need a gap.", "By direction, the solution came to 1.09 W/(m K) along a, 1.19 along b and 1.29 along c, and its principal values are 1.05, 1.19 and 1.29. The lowest lies 6° from the normal to b and c.", "In r²SCAN+rVV10 the crystal has no gap, or one of under 0.1 eV. Heat that electrons carry, which is most of a good metal's, is left out, and so is their scattering of phonons. In our test, InAs, InSb and black phosphorus, whose calculated gaps are under 0.1 eV, came within 13% of their measured conductivities. Cu, TiC and θ-TaN came within 15% of the lattice's part in published calculations that have that scattering, but W was 4 times as high. Al was about 2 to 3.5 times as high as published even without it. TiN, HfN, TaC and NbC, which were checked for their high values, were 4 to 9 times as high as published lattice parts.", "The heat capacity is 1.64 MJ/(m³ K). In displacements as large as classical thermal motion's, the cubic forces are 26% of the harmonic ones. The strongest bonds set that figure, which says little of a loosely held atom. Over all the modes, most of which carry little heat, the phonons' widths are on average 9.5% of their frequencies. Four-phonon collisions make 9% of the scattering of those that carry the heat.", "Half of the heat is carried by phonons below 38 cm⁻¹, and nine tenths below 155, in a spectrum that reaches 223. Half is carried by free paths of over 6.8 nm, in modes that hold 1.6% of the heat capacity. Half is carried by phonons that are faster than 1.9 km/s, and half by those that live longer than 3.1 ps. These medians follow whichever modes still carry the heat, so more scattering can raise them.", "By frequency, in steps of 20 cm⁻¹ from zero, the shares of the heat are 20, 32, 18, 6, 3, 3, 3, 4 and 4%, with 4% above 180. By branch, counted from the lowest at each wavevector, the first 6 carry 33, 23, 16, 1, 1 and 1%, and the other 27 together 25%.", "These are the 8 modes with the largest shares of the heat on this mesh of 810 wavevectors, each with its number of equivalent wavevectors, its frequency, speed and lifetime, and their joint share: branch 1 at q = (0, 1/5, 0), ×2, 9 cm⁻¹, 1.7 km/s, 91 ps, 2.6%; branch 1 at q = (0, 1/5, 1/9), ×4, 12 cm⁻¹, 2.1 km/s, 23 ps, 1.7%; branch 1 at q = (1/9, 0, −1/9), ×2, 11 cm⁻¹, 1.7 km/s, 51 ps, 1.5%; branch 2 at q = (1/9, 0, −1/9), ×2, 12 cm⁻¹, 1.7 km/s, 46 ps, 1.4%; branch 1 at q = (1/9, 1/5, 0), ×4, 12 cm⁻¹, 1.9 km/s, 22 ps, 1.4%; branch 3 at q = (0, 0, 1/9), ×2, 21 cm⁻¹, 3.7 km/s, 10 ps, 1.4%; branch 3 at q = (0, 1/5, 0), ×2, 22 cm⁻¹, 3.8 km/s, 9.1 ps, 1.3%; branch 3 at q = (1/9, 0, 0), ×2, 19 cm⁻¹, 3.1 km/s, 14 ps, 1.3%. The modes nearest Γ also stand for the longer waves that the mesh misses, so their shares, and those of the lowest frequencies, depend on the mesh.", "It would be 7% higher without four-phonon scattering, the same with one isotope of each element, and 1% lower by relaxation times, which treat every collision as resisting the flow. Tunnelling between modes gives 39% of it, or 0.46 W/(m K), which is left out of the shares of the heat above. Our own correction for the longest sound waves, which phono3py's mesh samples poorly, gives 6% of the conductivity. In grains of 100 nm, whose walls scatter every phonon, it is 1.08 W/(m K), or 92% as much. Of the heat in those grains, tunnelling aside, half is carried below 43 cm⁻¹ and nine tenths below 161, and the lowest three branches carry 68%. With the bulk crystal's tunnelling, the conductivity within such a grain is 1.00 W/(m K) along a, 1.07 along b and 1.20 along c. Tunnelling isn't calculated again for the mean values without four-phonon scattering, with one isotope of each element and in grains, but is held at 0.46 W/(m K).", "By the fitted force constants, the lowest optical mode at Γ is 68 cm⁻¹, moving the atoms mostly along c, with 98% of its kinetic energy on Sn (95% on Sn2); and the lowest mode of the waves that double the cell, at q = (1/2, 1/2, 0), is 31 cm⁻¹, with 61% of its kinetic energy on Sn (29% on Sn3 and 21% on Sn1) and 39% on S (22% on S2 and 16% on S1). Under 40 cm⁻¹ the fit can be off by tens of cm⁻¹, and can hide a weak instability.", "At 300 K its phonons are strongly damped. Heat then also shifts their frequencies, which is left out, and can change the value by a third or more.", "A separate calculation of its harmonic spectrum, by frozen waves, found no imaginary mode at its own wavevectors.", "The remaining notes are on the crystal's structure and ground state.", "Started from a learned potential's guess instead, DFT relaxes the crystal into another form, with space group C2/m and 25.90 Å³ per atom, which is 16 meV per atom lower, and which the energy above the hull doesn't count."]}, "run_times": {"this_property": ["Drawing of randomly displaced supercells: 1 s on 4 vCPUs (Intel Xeon).", "r²SCAN+rVV10 single point, 132 runs: from 14 s (33 atoms, 24 k-points) to 73 s (55 atoms, 36 k-points) on 16 vCPUs, summing to 60 min.", "phono3py and FourPhonon, phonon Boltzmann transport with three-phonon scattering and randomly sampled four-phonon processes, after a fit of force constants to given forces (11 atoms, 810 three-phonon q-points): 6.3 min on 16 vCPUs (Intel Xeon).", "Together these used 18 vCPU-hours."]}}